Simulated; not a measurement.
{"formula": "Nd2(C3H2O6)3·6H2O", "space_group": "R32", "property": "electronic permittivity and Born charges", "method": {"name": "HSE06 perturbation theory, with the ions held, on the structure from r²SCAN+rVV10", "program": "our DFT code", "known_error": "In our tests of HSE06 on 19 crystals without moments, the electronic permittivity was typically 2% from the measured one, and at worst 35% too low, but no tested crystal was molecular or hydrogen-bonded or had 4f in the core."}, "notes": ["The indices and the reflectance, at normal incidence, hold well below the gap and above the vibrations, and the polarisability is by Clausius and Mossotti's relation. A single permittivity is a mean over directions, and the single index and the reflectance follow from the mean electronic permittivity. The principal indices are listed lowest first, and the birefringence is their spread.", "Tensors have x along a and y in the plane of a and b, and a Born tensor is that of the atom at its site's listed position, with a row for each direction of the field. An element's sites are numbered in the structure's order.", "The structure's stability wasn't tested in HSE06.", "The remaining notes are on the crystal's structure and ground state.", "Nd is calculated as trivalent, with its 4f electrons held in the core, so their moment and levels are left out. Its PAW file is pslibrary's, regenerated with an added f projector that was set by agreement with VASP.", "The gap in r²SCAN+rVV10 is usually too narrow, but the 4f levels that are left out, above all Pr's and Tb's, can really lie inside a wide gap, and make the real one narrower still."], "values": {"electronic_permittivity": 2.3, "refractive_index": 1.52, "principal_refractive_indices": [1.494, 1.53, 1.53], "birefringence": 0.036, "reflectance_below_the_gap": 0.042, "electronic_polarisability_Å3_per_formula_unit": 40.4, "electronic_permittivity_tensor": [[2.34, 0, 0], [0, 2.34, 0], [0, 0, 2.23]], "born_charges_e": [{"site": "Nd", "mean": 3.88, "tensor": [[3.85, 0.15, 0], [-0.15, 3.85, 0], [0, 0, 3.93]]}, {"site": "H1", "mean": 0.81, "tensor": [[1.17, 0.43, -0.68], [0.55, 0.64, -0.51], [-0.44, -0.28, 0.63]]}, {"site": "H2", "mean": 0.55, "tensor": [[0.84, 0.13, 0.11], [0.14, 0.41, 0.11], [0.29, 0.15, 0.42]]}, {"site": "H3", "mean": 0.69, "tensor": [[0.36, 0.21, 0.08], [0.27, 1.0, 0.56], [0.19, 0.59, 0.7]]}, {"site": "C1", "mean": 1.03, "tensor": [[1.18, 0, 0], [0, 1.95, 0.31], [0, 0.43, -0.04]]}, {"site": "C2", "mean": 1.61, "tensor": [[0.64, 0.64, -0.37], [0.47, 2.81, 0.57], [-0.74, 0.53, 1.38]]}, {"site": "O1", "mean": -1.19, "tensor": [[-1.32, -0.11, 0.34], [-0.11, -1.04, -0.12], [0.36, -0.26, -1.22]]}, {"site": "O2", "mean": -1.49, "tensor": [[-1.79, 0.5, -0.89], [0.77, -1.42, 0.36], [-0.83, 0, -1.25]]}, {"site": "O3", "mean": -1.46, "tensor": [[-1.06, 0.56, -0.45], [0.76, -2.35, -0.07], [-0.44, -0.27, -0.98]]}, {"site": "O4", "mean": -1.33, "tensor": [[-2.09, -0.27, 0.1], [-0.01, -0.94, 0.34], [-0.15, 0.2, -0.95]]}]}, "structure": {"cell": {"a": 9.672, "c": 20.684}, "sites": [["Nd", "6c", 0, 0, 0.2307], ["H", "18f", 0.0261, 0.8333, 0.6457], ["H", "18f", 0.089, 0.8424, 0.873], ["H", "18f", 0.0706, 0.5682, 0.7875], ["C", "9d", 0.4637, 0, 0], ["C", "18f", 0.0215, 0.3095, 0.3929], ["O", "18f", 0.0112, 0.8289, 0.1477], ["O", "18f", 0.0362, 0.2727, 0.7608], ["O", "18f", 0.0578, 0.4912, 0.2661], ["O", "18f", 0.0561, 0.8566, 0.3191]], "relaxed_in": "r²SCAN+rVV10", "starting_structure": "a measured one from the Crystallography Open Database"}, "ground_state": {"method": "r²SCAN+rVV10", "program": "our DFT code", "energy_above_hull_meV_per_atom": 69, "magnetic_order_without_4f_moments": "none"}, "run_times": {"this_property": ["Our DFT code, HSE06 single point (53 atoms, 9 k-points): 85 s on 16 vCPUs (Intel Xeon).", "Our DFT code, HSE06 DFPT permittivity and Born charges with their ground state (53 atoms, 9 k-points): 3.7 min on 32 vCPUs (AMD EPYC).", "Together these used 2.4 vCPU-hours."]}}